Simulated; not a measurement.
{"formula": "BaZn2(SeO3)2Cl2", "space_group": "R-3m", "property": "Bader charges", "method": {"name": "r²SCAN, with Bader's analysis of the density", "program": "our DFT code", "known_error": "In our tests on over 100 crystals, our DFT code's and VASP's mean charges of an element differed by 0.01 e in the median, and by about 0.3 e at most, in perchlorates, where our DFT code's match a calculation with all the electrons."}, "notes": ["A Bader charge is not an oxidation state: in a salt it's usually smaller, and in an alloy it also counts how the atoms share the space.", "Our own script averages the atoms' charges, and gives any maximum of the density on a bond between two like atoms of a non-metal or metalloid to those atoms.", "The remaining notes are on the crystal's structure and ground state.", "The gap in r²SCAN is typically 20 to 30% too narrow, by our tests."], "values": {"mean_charges_e": {"Ba": 1.73, "Zn": 1.31, "Se": 2.05, "Cl": -0.69, "O": -1.18}, "mean_basin_volumes_Å3": {"Ba": 25.9, "Zn": 10.5, "Se": 14.8, "Cl": 26.5, "O": 14.5}}, "structure": {"cell": {"a": 5.512, "c": 24.672}, "sites": [["Ba", "3a", 0, 0, 0], ["Zn", "6c", 0, 0, 0.2327], ["Se", "6c", 0, 0, 0.4261], ["Cl", "6c", 0, 0, 0.1416], ["O", "18h", 0.1568, 0.8432, 0.3929]], "relaxed_in": "r²SCAN", "starting_structure": "a calculated one from the Open Quantum Materials Database"}, "ground_state": {"method": "r²SCAN", "program": "our DFT code", "energy_above_hull_meV_per_atom": 0, "magnetic_order": "none"}, "run_times": {"this_property": ["Our DFT code, r²SCAN single point with Bader charges (13 atoms, 196 k-points): 16 s on 4 vCPUs (Intel Xeon)."]}}